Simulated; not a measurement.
{"formula": "CaAlSiN3", "space_group": "Cc", "property": "the band gap in LAK, TASK, mTASK or HLE17, semilocal stand-ins for a hybrid", "method": {"name": "a meta-GGA made for gaps, starting from the crystal as relaxed in r²SCAN", "program": "VASP 6.6.1", "settings": {"functional": "LAK"}, "run_in": "LAK", "in_general": "Each meta-GGA is self-consistent on the ground state's structure and magnetic order, without spin–orbit coupling. Against measured gaps, our mean signed errors for s–p semiconductors and for insulators over 4.5 eV were: TASK +0.1 and −0.5 eV, mTASK +0.4 and +0.5, LAK −0.2 and −2.4, HLE17 −0.3 and −1.7, and r²SCAN −0.6 and −2.5. All were low for oxides with empty d shells, and TASK averaged −0.7 in oxides and fluorides. VASP gives the levels, and our own scripts find the band edges. Any check in GPAW calls Libxc through a wrapper of our own for LAK and HLE17, and makes some of its PAW files afresh.", "caveats": ["Al and Si are usually mixed on one site. Here they are ordered, in Cc."]}, "structure": {"cell": {"a": 9.85, "b": 5.648, "c": 5.041, "beta": 90.12}, "sites": [["Ca", "4a", 0, 0.1874, 0], ["Al", "4a", 0.1765, 0.3407, 0.4675], ["Si", "4a", 0.3278, 0.1569, 0.9725], ["N", "4a", -0.0051, 0.2535, 0.5072], ["N", "4a", 0.2164, 0.3604, 0.1046], ["N", "4a", 0.2921, 0.1157, 0.6307]], "relaxed_in": "r²SCAN", "starting_structure": "a guess, made by putting its elements into the structure of NaSi2N3 from the Materials Project"}, "values": {"band_gap_in_LAK_in_eV": 4.03, "excess_of_the_least_direct_gap_over_the_band_gap_in_LAK_in_eV": 0.02}, "notes_on_the_results": {"notes": ["Band gap in LAK, by VASP, on the structure that r²SCAN gave: 4.03 eV, indirect, from a point near k = (0, 0, 0.17) to Γ. At their nearest, the two edges' k-points lie 0.21 Å⁻¹ apart. The least direct gap is 4.05 eV, at Γ. Here k is in the reciprocal axes of the conventional cell.", "Band gap in r²SCAN itself, by our DFT code in the ground state: 3.82 eV, indirect, from a point near k = (0, 0, 0.17) to Γ."]}, "run_times": {"this_calculation": ["VASP, LAK ground state and band-edge search (12 atoms, 72 k-points): 2.3 min on 16 vCPUs (AMD EPYC)."]}}